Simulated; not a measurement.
{"formula": "YbFe2O4", "space_group": "R-3m", "property": "sound speeds, the Debye temperature, and rough estimates of the thermal conductivity", "method": {"name": "Christoffel's equation for sound, starting from the crystal as relaxed in r²SCAN+D3", "program": "dft", "in_general": "The elastic constants, from strained cells in the ground state's own method, give the speeds and the Debye temperature. Cahill's model gives the conductivity of a glass, and Slack's formula a rough one for the crystal, with no scattering calculated and the anharmonicity guessed from Poisson's ratio. In our test on 51 measured crystals, with r²SCAN's elastic constants, Slack's was typically off by a factor of 2.6, either way. The ground state's own program gives the stresses. Our own scripts fit the elastic constants to them, and apply the published formulas.", "caveats": ["The ground state's runs didn't search the filling of the open d or f shell, so a state of lower energy, perhaps with a gap, may have been missed."]}, "values": {"longitudinal_sound_speed_of_a_polycrystal_in_km/s": null, "shear_sound_speed_of_a_polycrystal_in_km/s": null, "Debye_mean_of_the_sound_speeds_in_km/s": null, "highest_sound_speed_in_any_direction_in_km/s": null, "lowest_sound_speed_in_any_direction_in_km/s": null, "acoustic_impedance_of_a_polycrystal_in_MRayl": null, "Debye_temperature_from_the_elastic_constants_in_K": null, "least_lattice_thermal_conductivity_at_300_K_by_Cahill's_model_in_W/(m_K)": null, "lattice_thermal_conductivity_at_300_K_by_Slack's_formula_in_W/(m_K)": null}, "structure": {"cell": {"a": 3.432, "c": 24.897}, "sites": [["Yb", "3a", 0, 0, 0], ["Fe", "6c", 0, 0, 0.2137], ["O", "6c", 0, 0, 0.1285], ["O", "6c", 0, 0, 0.2903]], "relaxed_in": "r²SCAN+D3", "starting_structure": "a measured one from the Crystallography Open Database"}, "notes_on_the_results": {"notes": ["Sound, from the elastic constants by the DFT code's r²SCAN+D3: not settled, since a strained cell's calculation failed."]}, "run_times": {"this_calculation": ["r²SCAN+D3 relaxation in a fixed cell for the elastic constants, with its SCF unconverged, 8 runs (14 atoms, 1,568 k-points, spin-polarised): 5.8 to 12 min each on 16 vCPUs (AMD EPYC), summing to 69 min."]}}